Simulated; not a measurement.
{"formula": "Ce3MnBi5", "space_group": "P6_3/mcm", "property": "magnetocrystalline anisotropy and orbital moments", "method": {"name": "r²SCAN with spin–orbit coupling, by second variation with a local stand-in for r²SCAN's exchange–correlation kernel in the spins' response", "program": "dft", "known_error": "Our tests hardly cover such a crystal, and so don't give its error."}, "notes": ["None of the figures below is given as a value, since its Ce has a 4f moment, which semilocal functionals spread into a band, so that in our tests on CeRh₃B₂ and CePd₂Al₃, of three such metals, PBE's easy direction was wrong.", "The finest k-mesh has 768 points, with 274 empty bands and a smearing of 0.1 eV.", "An element's sites are numbered as they come in the structure.", "The remaining notes are on the crystal's structure and ground state.", "r²SCAN leaves the 4f electron of trivalent Ce at the Fermi level, which can make an insulator a metal. A partly filled 4f shell has several states in r²SCAN, and a calculation can end in one that is up to 0.1 eV per atom above the lowest.", "r²SCAN+rVV10 can give a metal moments that are too large, or that the real one lacks, and can choose the wrong order."], "values": {"anisotropy_constant_MJ_per_m3": null}, "structure": {"cell": {"a": 9.625, "c": 6.433}, "sites": [["Ce", "6g", 0.3799, 0, 0.25], ["Mn", "2b", 0, 0, 0], ["Bi", "4d", "1/3", "2/3", 0], ["Bi", "6g", 0.7431, 0, 0.25]], "relaxed_in": "r²SCAN+rVV10", "starting_structure": "a measured one from the Crystallography Open Database"}, "ground_state": {"method": "r²SCAN+rVV10", "program": "dft", "energy_above_hull_meV_per_atom": 25, "magnetic_order": "ferromagnetic"}, "notes_on_the_results": {"notes": ["Spin–orbit coupling is added to the collinear state by second variation. In r²SCAN the spin moments within atomic spheres are Ce 0.97, Mn 4.14, Bi1 −0.07, Bi2 −0.08 μB. The net spin moment gives μ₀M = 0.30 T. The magnetic atoms are taken to be those of Ce and Mn.", "The spins come out lying in the plane at right angles to c. Along c they cost 0.74 meV per magnetic atom more, so K = −1.84 MJ/m³, to within about 0.57 from the k-points and their smearing.", "Orbital moments within atomic spheres, in second variation, with the spins along c and then along a, and positive where parallel to the atom's spin: Ce −0.242 and −0.267; Mn 0.098 and 0.093; Bi1 0.006 and 0.001; Bi2 0.011 and 0.013 μB."]}, "run_times": {"this_property": ["r²SCAN single point with force-theorem magnetic anisotropy, 2 runs (18 atoms, 96 k-points, spin-polarised): 2.3 min and 8.4 min (768-point k-mesh for the non-self-consistent bands) on 16 vCPUs (AMD EPYC).", "pymatgen, Ewald sums of magnetic dipoles: 1 s on 4 vCPUs (AMD EPYC).", "Together these used 2.9 vCPU-hours."]}}